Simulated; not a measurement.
{"material": "amorphous SiO₂/largely crystalline HfO₂ with an oxide layer of 75% Sc and 25% Mg", "family": "dipole layers between amorphous silica and largely crystalline hafnia", "design": {"dopant": "Mg", "codopant": "Sc", "share": 75}, "added_cations_1e14_per_cm2": {"Mg": 1.81, "Sc": 5.44}, "method": "Learned potentials made this structure. NEP89 quenched the two films, and PET-MAD relaxed them, and then, with every mass set to 25 u, melted the middle of the stack at 5000 K, held it at 3200 K for 4.5 ps, cooled it to 1400 K in 9 ps and then to 100 K, and relaxed it. r²SCAN at 500 eV (PAW, Γ point, dipole correction) then relaxed it for up to 12 steps, towards 0.12 eV/Å. Atoms tagged 0 stayed where the potentials put them, and those tagged 2 moved as one body. The undoped stacks' and crystalline oxides' values were calculated beforehand in the DFT code, with the same PAW files. A threshold shift is the vacuum step of a blank, which is the same stack with a layer of HfO₂, less this stack's.", "check_against_measurements": "This method missed its check: for six elements, differences between mean shifts were 0.32 V off, where 0.25 was allowed and predicting no change gives 0.44. That supports a large change's direction, and not its size. The other quantities are unchecked. Measured with Sc alone, in other stacks: −0.05 V for a whole film of its oxide, with fixed charge taken out (Adachi et al., ECS Transactions 11(4), 157, 2007).", "limits": "There is no silicon channel, gate metal or fixed charge, and the layer was put at the interface by hand. The potentials have no explicit long-range electrostatics. PET-MAD's energies favour large dipoles more than r²SCAN's do, so it probably exaggerates differences between layers. The slab's free faces can set its gap. The melt's height is fixed by an assumed volume for each oxide, which the added thickness mostly repeats.", "note": "This is one small glass. Its step scatters from glass to glass by 0.6 to 1.2 V, depending on the layer, so only the mean of many is a prediction. A state's shares are as the DFT code divides it among the atoms, and another division would give other shares.", "zero_of_the_shifts": "The blank only adds HfO₂ to HfO₂, which should shift nothing, yet its vacuum step lies 0.26 ± 0.05 V from that of the stack with no layer, for an unknown cause. So the zero of these shifts is unsure by about that much, and those from the blank were mostly more negative than the measured ones. This layer's mean shift is negative from the blank and positive from the stack with no layer, so the calculation doesn't show which way it moves a threshold.", "threshold_shift_of_all_cells_V": {"mean": -0.183, "standard_error": 0.07, "cells": 128, "mean_from_the_stack_with_no_layer": 0.082}, "r2SCAN": {"vacuum_step_hafnia_less_silica_eV": -0.409, "slab_gap_eV": 4.403, "highest_filled_state_shares": {"O": 0.94, "Si": 0.0, "Hf": 0.03, "Mg": 0.0, "Sc": 0.02}, "lowest_empty_state_shares": {"O": 0.59, "Si": 0.17, "Hf": 0.06, "Mg": 0.05, "Sc": 0.12}, "threshold_shift_V": -0.138, "largest_force_left_eV_per_angstrom": 0.119, "dopants": {"Mg": {"effective_coordination_number": 3.42, "oxygen_bond_angstrom": 2.018, "share_of_its_oxygens_on_Si": 0.71, "share_of_its_oxygens_on_Hf": 0.14}, "Sc": {"effective_coordination_number": 4.92, "oxygen_bond_angstrom": 2.074, "share_of_its_oxygens_on_Si": 0.25, "share_of_its_oxygens_on_Hf": 0.67}}, "Si_O_Si_bridges": 45, "oxygens_on_one_Si": 6, "O_O_bonds": 0}, "structure_from_the_learned_potentials": {"cell_angstrom": [10.5, 10.5, 29.0], "elements": "O O Si Si O O O O O Si O O O Si Si Si O O Si O Si O O Si O Si O Si O O O O O O O Si Si O Si O Si Si Si O O O Si Si O Si O O O O Si O O Si O O O O O O Si O O O O O Si O Hf O O O O Hf Hf Hf O O O O O Hf O Hf O Hf O O O O Hf Hf O O Hf O O O Hf Hf Hf O O O O Hf O O Hf O O Hf Hf O O O O O O O O Hf O Hf O O O O Hf O O O Hf Hf O Hf O O Hf O O Mg O Sc Sc O O Sc O O Sc Sc O Sc O Mg O O O", "tags": "0101110001010011111010110011101101100000001000010100000110111011010100112212122211112121211122221212111212221122211211221221111211121221222112121111111111111111111", "positions_angstrom": [[4.548, 9.423, 6.487], [9.895, 3.444, 9.581], [1.286, 8.733, 9.096], [0.509, 2.318, 10.032], [5.062, 10.185, 15.289], [5.348, 0.065, 12.248], [8.358, 1.677, 8.657], [8.595, 7.397, 7.95], [8.01, 4.345, 7.762], [4.539, 6.931, 10.355], [7.079, 8.586, 5.997], [10.468, 1.187, 11.046], [4.397, 6.359, 8.874], [4.321, 5.8, 7.377], [6.604, 0.884, 11.651], [4.139, 9.796, 11.482], [8.906, 8.688, 10.151], [6.68, 3.713, 14.707], [8.611, 6.012, 12.0], [0.946, 1.65, 8.639], [9.35, 7.317, 9.39], [2.76, 8.645, 8.408], [6.854, 2.286, 12.399], [10.296, 4.147, 13.644], [8.089, 6.135, 5.771], [7.242, 4.876, 6.418], [8.223, 7.575, 12.463], [3.434, 2.194, 10.107], [4.652, 8.533, 10.511], [6.336, 0.711, 5.515], [3.545, 0.636, 10.657], [3.375, 6.176, 11.311], [6.229, 2.314, 7.554], [6.284, 1.194, 10.077], [8.8, 6.121, 10.368], [0.662, 1.818, 7.028], [0.393, 9.435, 6.421], [3.767, 2.085, 8.489], [6.037, 2.273, 5.957], [2.039, 2.406, 6.452], [8.977, 3.139, 8.226], [6.831, 1.205, 8.555], [0.699, 10.404, 11.772], [0.237, 0.528, 6.122], [6.647, 10.227, 7.934], [4.456, 2.57, 5.816], [3.451, 2.866, 7.072], [8.69, 8.983, 11.722], [1.895, 8.942, 5.979], [4.491, 4.843, 11.528], [9.952, 2.892, 6.943], [6.951, 3.549, 5.445], [3.434, 4.455, 7.354], [9.718, 8.455, 5.828], [8.378, 7.651, 6.363], [4.37, 3.424, 10.748], [1.981, 2.83, 10.505], [3.227, 8.516, 6.834], [1.607, 0.375, 12.976], [10.209, 4.698, 15.151], [3.414, 9.016, 12.713], [3.613, 6.975, 6.507], [1.206, 3.493, 13.299], [5.671, 5.883, 10.967], [6.135, 9.835, 6.437], [9.981, 5.449, 12.634], [0.512, 7.299, 9.273], [7.449, 5.006, 12.653], [0.296, 9.447, 8.034], [5.799, 5.492, 6.811], [7.507, 3.423, 13.371], [1.376, 9.5, 10.527], [1.464, 0.206, 22.025], [5.299, 8.96, 21.546], [1.542, 8.988, 18.073], [0.095, 0.21, 23.498], [1.215, 7.148, 19.906], [9.301, 1.955, 23.125], [1.463, 7.206, 22.024], [9.301, 8.954, 23.128], [0.227, 7.951, 15.097], [6.053, 1.632, 17.592], [1.124, 0.286, 19.914], [9.353, 8.536, 17.551], [5.344, 7.209, 23.504], [5.518, 8.442, 15.969], [8.156, 0.205, 23.554], [5.22, 5.591, 19.462], [2.576, 1.956, 21.741], [10.35, 5.497, 19.407], [9.208, 7.252, 19.679], [3.206, 3.478, 16.165], [0.096, 7.208, 23.498], [8.155, 3.706, 23.552], [4.048, 8.954, 23.129], [6.712, 7.206, 22.03], [8.671, 2.175, 17.93], [0.048, 5.462, 21.541], [9.054, 8.727, 15.611], [7.824, 1.956, 21.742], [4.018, 7.285, 19.857], [2.877, 0.541, 16.26], [5.196, 1.759, 19.433], [1.463, 3.706, 22.024], [5.187, 8.878, 19.359], [8.155, 7.205, 23.555], [5.344, 0.208, 23.503], [7.824, 5.457, 21.741], [7.484, 7.53, 15.901], [2.31, 0.395, 18.154], [7.826, 8.955, 21.742], [5.344, 3.708, 23.504], [4.048, 5.455, 23.13], [9.124, 3.825, 19.754], [6.173, 3.65, 19.761], [4.048, 1.954, 23.131], [7.736, 0.384, 17.814], [6.559, 7.24, 19.852], [0.049, 8.96, 21.541], [5.298, 5.46, 21.547], [5.031, 7.155, 14.555], [0.095, 3.707, 23.496], [2.903, 3.707, 23.552], [4.234, 8.141, 17.486], [3.493, 2.281, 18.566], [10.162, 2.014, 19.406], [3.583, 5.137, 18.516], [6.713, 0.205, 22.031], [3.968, 10.47, 19.278], [0.984, 2.009, 17.879], [9.208, 0.1, 19.246], [2.904, 0.205, 23.553], [7.841, 7.146, 18.137], [0.048, 1.961, 21.539], [2.577, 8.956, 21.738], [8.311, 0.019, 15.965], [9.3, 5.456, 23.126], [6.712, 3.706, 22.03], [5.297, 1.961, 21.546], [2.253, 3.747, 17.893], [6.63, 9.001, 17.854], [2.902, 7.206, 23.551], [10.458, 8.93, 19.375], [2.576, 5.456, 21.74], [3.86, 1.948, 14.148], [3.41, 7.044, 13.389], [6.484, 0.202, 19.86], [4.51, 1.764, 15.999], [7.787, 3.926, 18.232], [9.008, 5.498, 17.821], [10.07, 9.414, 12.431], [2.89, 3.82, 14.19], [7.77, 10.289, 11.849], [1.189, 3.793, 19.803], [3.129, 0.126, 14.178], [0.832, 6.177, 15.644], [1.206, 5.63, 17.681], [2.636, 7.133, 18.421], [2.395, 5.853, 14.554], [5.987, 5.494, 14.229], [9.076, 3.077, 13.421], [4.488, 4.701, 13.116], [6.457, 5.584, 17.886]]}, "structure_after_r2SCAN": {"cell_angstrom": [10.5, 10.5, 29.0], "elements": "O O Si Si O O O O O Si O O O Si Si Si O O Si O Si O O Si O Si O Si O O O O O O O Si Si O Si O Si Si Si O O O Si Si O Si O O O O Si O O Si O O O O O O Si O O O O O Si O Hf O O O O Hf Hf Hf O O O O O Hf O Hf O Hf O O O O Hf Hf O O Hf O O O Hf Hf Hf O O O O Hf O O Hf O O Hf Hf O O O O O O O O Hf O Hf O O O O Hf O O O Hf Hf O Hf O O Hf O O Mg O Sc Sc O O Sc O O Sc Sc O Sc O Mg O O O", "tags": "0101110001010011111010110011101101100000001000010100000110111011010100112212122211112121211122221212111212221122211211221221111211121221222112121111111111111111111", "positions_angstrom": [[4.548, 9.423, 6.487], [9.898, 3.437, 9.581], [1.286, 8.733, 9.096], [0.538, 2.337, 10.031], [5.719, 10.584, 14.739], [5.364, 0.117, 12.151], [8.358, 1.677, 8.657], [8.595, 7.397, 7.95], [8.01, 4.345, 7.762], [4.643, 6.996, 10.304], [7.079, 8.586, 5.997], [10.538, 1.2, 11.067], [4.397, 6.359, 8.874], [4.321, 5.8, 7.377], [6.652, 0.904, 11.609], [4.195, 9.827, 11.353], [9.015, 8.723, 10.143], [6.808, 3.668, 14.593], [8.696, 6.02, 11.925], [0.946, 1.65, 8.639], [9.369, 7.327, 9.37], [2.76, 8.645, 8.408], [6.989, 2.288, 12.333], [10.417, 4.224, 13.579], [8.089, 6.135, 5.771], [7.242, 4.876, 6.418], [8.306, 7.57, 12.374], [3.465, 2.259, 10.1], [4.764, 8.607, 10.372], [6.336, 0.711, 5.515], [3.537, 0.681, 10.617], [3.529, 6.26, 11.302], [6.229, 2.314, 7.554], [6.277, 1.229, 10.059], [8.814, 6.114, 10.294], [0.662, 1.818, 7.028], [0.393, 9.435, 6.421], [3.767, 2.085, 8.489], [6.037, 2.273, 5.957], [2.039, 2.406, 6.452], [8.977, 3.139, 8.226], [6.831, 1.205, 8.555], [0.782, 10.436, 11.804], [0.237, 0.528, 6.122], [6.647, 10.227, 7.934], [4.456, 2.57, 5.816], [3.451, 2.866, 7.072], [8.735, 8.994, 11.7], [1.895, 8.942, 5.979], [4.651, 4.936, 11.451], [9.952, 2.892, 6.943], [6.951, 3.549, 5.445], [3.434, 4.455, 7.354], [9.718, 8.455, 5.828], [8.378, 7.651, 6.363], [4.414, 3.513, 10.684], [2.005, 2.884, 10.477], [3.227, 8.516, 6.834], [1.696, 0.372, 13.012], [10.242, 4.871, 15.041], [3.515, 9.061, 12.596], [3.613, 6.975, 6.507], [1.314, 3.542, 13.276], [5.822, 5.961, 10.843], [6.135, 9.835, 6.437], [10.096, 5.489, 12.512], [0.512, 7.299, 9.273], [7.555, 5.007, 12.575], [0.296, 9.447, 8.034], [5.799, 5.492, 6.811], [7.662, 3.456, 13.242], [1.36, 9.478, 10.551], [2.268, 0.858, 21.486], [6.102, 9.612, 21.007], [2.32, 9.646, 17.603], [0.899, 0.862, 22.959], [2.018, 7.799, 19.38], [10.105, 2.607, 22.587], [2.267, 7.858, 21.485], [10.105, 9.606, 22.589], [0.914, 8.282, 14.921], [6.744, 2.034, 17.012], [1.892, 0.95, 19.406], [9.996, 9.432, 17.042], [6.148, 7.861, 22.965], [6.228, 8.884, 15.466], [8.959, 0.857, 23.015], [6.074, 6.224, 18.894], [3.38, 2.608, 21.203], [11.179, 6.183, 18.901], [10.008, 7.94, 19.126], [4.089, 3.824, 15.769], [0.9, 7.861, 22.96], [8.959, 4.358, 23.014], [4.852, 9.606, 22.59], [7.516, 7.858, 21.491], [9.376, 2.784, 17.419], [0.852, 6.114, 21.002], [9.849, 9.429, 14.955], [8.628, 2.608, 21.203], [4.821, 7.884, 19.334], [3.623, 1.002, 15.862], [6.058, 2.384, 18.874], [2.267, 4.358, 21.486], [5.962, 9.509, 18.848], [8.959, 7.857, 23.016], [6.148, 0.86, 22.964], [8.628, 6.109, 21.202], [8.282, 8.282, 15.297], [3.124, 1.052, 17.75], [8.63, 9.607, 21.203], [6.148, 4.36, 22.965], [4.852, 6.107, 22.591], [9.934, 4.539, 19.095], [7.02, 4.301, 19.133], [4.852, 2.607, 22.592], [8.576, 0.922, 17.252], [7.375, 7.875, 19.298], [0.853, 9.612, 21.003], [6.102, 6.113, 21.008], [5.404, 7.373, 14.41], [0.899, 4.359, 22.958], [3.707, 4.359, 23.014], [4.972, 8.795, 17.008], [4.24, 2.944, 18.348], [10.931, 2.677, 18.867], [4.474, 5.812, 17.861], [7.517, 0.857, 21.492], [4.781, 11.106, 18.814], [1.779, 2.674, 17.364], [10.001, 0.799, 18.781], [3.707, 0.858, 23.014], [8.659, 7.894, 17.599], [0.852, 2.613, 21.001], [3.381, 9.608, 21.199], [9.086, 0.712, 15.367], [10.104, 6.108, 22.588], [7.516, 4.358, 21.491], [6.101, 2.613, 21.007], [3.137, 4.352, 17.477], [7.345, 9.6, 17.29], [3.706, 7.858, 23.013], [11.231, 9.624, 18.847], [3.38, 6.108, 21.201], [4.165, 2.193, 13.628], [3.597, 7.219, 13.42], [7.305, 0.806, 19.338], [5.374, 2.156, 15.316], [8.692, 4.633, 17.524], [9.915, 6.311, 17.182], [10.06, 9.511, 12.54], [3.092, 3.93, 13.997], [7.779, 10.268, 11.79], [2.001, 4.45, 19.312], [3.532, 0.405, 13.941], [0.966, 6.409, 15.471], [2.002, 6.171, 17.253], [3.424, 7.76, 17.886], [2.558, 5.899, 14.404], [6.033, 5.52, 14.314], [9.22, 3.132, 13.32], [4.728, 4.812, 13.026], [7.305, 6.28, 17.264]]}, "run_times": ["melt and quench of 2 cells with the learned potential PET-MAD, 64 runs (163 atoms): 2,967 to 6,470 s each on 4 vCPUs (AMD EPYC, Intel Xeon).", "r²SCAN relaxation, 128 runs (163 atoms): 99 to 826 s each on 16 vCPUs (AMD EPYC, Intel Xeon).", "HSE06 single point, 4 runs (163 atoms): 669 to 952 s each on 16 vCPUs (Intel Xeon)."]}